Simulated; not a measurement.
{"formula": "Rb2BiF6", "space_group": "P2_1/c", "property": "band gap", "method": {"name": "HSE06, without phonons or spin–orbit coupling, but for the values that name the coupling", "program": "dft", "known_error": "We have no test on such magnets, and in our tests on 44 magnetic insulators of 3d metals HSE06 missed the measured gap by 0.7 eV on average."}, "notes": ["Whether the gap is direct is judged in the zone of the magnetic cell, which is twice as large as the crystal's primitive cell and folds its bands.", "That is with the moments along c, and is only an estimate, since a magnet's band edges may be other states in the two methods.", "The remaining notes are on the crystal's structure and ground state.", "r²SCAN can choose the wrong magnetic order, or give one to a crystal that really has none."], "caution": "The crystal's structure or ground state is in some doubt; see the notes after the results.", "values": {"band_gap_eV": 1.51, "gap_type": "indirect", "least_direct_gap_eV": 1.54, "band_gap_with_spin_orbit_eV": 1.51, "sizes_of_the_largest_moments_within_atomic_spheres_μB": {"Bi": 0.15, "F": 0.13}}, "structure": {"cell": {"a": 6.306, "b": 8.071, "c": 8.171, "beta": 118.14}, "sites": [["Rb", "4e", 0.3169, 0.0643, 0.6791], ["Bi", "2a", 0, 0, 0], ["F", "4e", 0.1272, 0.0415, 0.2892], ["F", "4e", 0.1905, 0.7293, 0.5644], ["F", "4e", 0.3172, 0.1208, 0.0264]], "relaxed_in": "r²SCAN", "starting_structure": "a calculated one from the Alexandria database"}, "ground_state": {"method": "r²SCAN", "program": "dft", "energy_above_hull_meV_per_atom": 64, "band_gap_eV": 0.61, "band_gap_with_spin_orbit_eV": 0.61, "magnetic_order": "antiferromagnetic"}, "notes_on_the_results": {"notes": ["Spin–orbit coupling doesn't change the gap in r²SCAN on this structure, and so is taken not to change HSE06's.", "The coupling changes the ground state's gap by at most a third, and on average narrows its direct gaps by under a third of the least one, so the bands are taken not to be inverted by it.", "The remaining notes are on the crystal's structure and ground state.", "Each spin is spread over several atoms or lies between them. The spin density's absolute value adds up to 1.11 μB per formula unit, and the moments within atomic spheres, without their signs, to 0.87. The state that counts as parallel spins has a net moment of 1.00 μB per formula unit.", "The ground state's band edges weren't searched for again with spin–orbit coupling, so its gap with that may be too wide.", "By the formula's charges, its Bi has a partly filled s shell, so in the real crystal those ions may split into two valences, and have no moments. In our tests the lowest forms of BaBiO₃, SrBiO₃ and BiO₂ had two Bi sites and no moments."]}, "run_times": {"this_property": ["HSE06 single point with band energies (36 atoms, 12 k-points, bands at 7 k-points, spin-polarised): 3.3 min on 32 vCPUs (Intel Xeon)."]}}